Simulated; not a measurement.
{"formula": "CaZr4Ir5", "space_group": "P4/mmm", "property": "Bader charges", "method": {"name": "r²SCAN, with Bader's analysis of the density", "program": "our DFT code", "known_error": "In our tests on over 100 crystals, our DFT code's and VASP's mean charges of an element differed by 0.01 e in the median, and by about 0.3 e at most, in perchlorates, where our DFT code's match a calculation with all the electrons."}, "notes": ["Sites are numbered by element in the order of the structure's list, and are given only where an element's atoms differ by 0.05 e or more.", "A Bader charge is not an oxidation state: in a salt it's usually smaller, and in an alloy it also counts how the atoms share the space.", "Our own script averages the atoms' charges, and gives any maximum of the density on a bond between two like atoms of a non-metal or metalloid to those atoms.", "Electrons between the atoms, as in an electride, count as an atom's unless the density has a maximum there.", "The values leave out spin–orbit coupling."], "values": {"mean_charges_e": {"Ca": 1.34, "Zr": 1.75, "Ir": -1.67}, "charges_of_unlike_sites_e": {"Ir1": -1.72, "Ir2": -1.67, "Ir3": -1.65}, "mean_basin_volumes_Å3": {"Ca": 13.2, "Zr": 12.4, "Ir": 24.4}}, "structure": {"cell": {"a": 3.266, "c": 17.312}, "sites": [["Ca", "1a", 0, 0, 0], ["Zr", "2g", 0, 0, 0.2071], ["Zr", "2g", 0, 0, 0.4037], ["Ir", "1d", 0.5, 0.5, 0.5], ["Ir", "2h", 0.5, 0.5, 0.1237], ["Ir", "2h", 0.5, 0.5, 0.3096]], "relaxed_in": "r²SCAN", "starting_structure": "a calculated one from the Alexandria database"}, "ground_state": {"method": "r²SCAN", "program": "our DFT code", "energy_above_hull_meV_per_atom": 60, "magnetic_order": "none"}, "run_times": {"this_property": ["Our DFT code, r²SCAN single point with Bader charges (10 atoms, 484 k-points): 26 s on 4 vCPUs (AMD EPYC)."]}}